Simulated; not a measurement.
{"formula": "SiSe2", "space_group": "Ibam", "property": "relaxed structure and ground state", "method": {"name": "BEEF-vdW", "program": "VASP 6.6.1", "in_general": "The crystal is relaxed with density functional theory in VASP, a plane-wave PAW code, using BEEF-vdW, a nonlocal van der Waals functional that was trained on molecules, solids and surfaces, with spin. DFT starts from a learned potential's guess (PET-MAD or PET-OMat) where that lies near the starting structure, and from the starting structure too where the guess goes far. A few collinear magnetic orders are tried wherever a moment survives, and the relaxation keeps the starting symmetry unless such an order lowers it. All this is at 0 K, for perfectly ordered crystals, without zero-point energy, spin–orbit coupling or a Hubbard U. VASP gives the energies, forces and stresses, and our own optimiser moves the atoms and the cell, with the stress corrected for the finite cutoff."}, "values": {"volume_Å3_per_atom": 33.08, "density_g_per_cm3": 3.11, "formation_energy_eV_per_atom": -0.442, "band_gap_eV": 2.07, "least_direct_gap_eV": 2.26, "magnetic_order": "none"}, "structure": {"cell": {"a": 6.137, "b": 10.909, "c": 5.928}, "sites": [["Si", "4a", 0, 0, 0.25], ["Se", "8j", 0.205, 0.1137, 0]], "relaxed_in": "BEEF-vdW", "starting_structure": "a measured one from the Crystallography Open Database", "before_relaxation": {"space_group": "Ibam", "cell": {"a": 5.998, "b": 9.669, "c": 5.851}, "sites": [["Si", "4a", 0, 0, 0.25], ["Se", "8j", 0.2116, 0.1234, 0]]}}, "measured": ["Measured at an unlisted temperature: a = 5.998 Å, b = 9.669 Å and c = 5.851 Å (Peters and Krebs, Acta Crystallographica B 38, 1270, 1982; COD 2107125). The relaxed volume is 17.0% larger. In the measured cell, the relaxed fractional coordinates put every atom within 0.11 Å of its measured place."], "notes_on_the_results": {"notes": ["Relaxed SiSe₂: space group Ibam, 6 atoms in the primitive cell, 33.08 Å³ per atom, 3.11 g/cm³", "Neighbours: Si has 4 Se at 2.31 Å [SiSe₄ tetrahedron, angles 100 to 115°]. Se has 2 Si at 2.31 Å (80° apart). The shortest Si–Si distance is 2.96 Å.", "The strongest bonds, judged by their lengths, form chains, and the shortest contact between those is Se–Se at 4.24 Å.", "Formation energy: −0.442 eV per atom, from Si (space group Fd-3m) and trigonal Se (space group P3_121).", "Magnetism: no moments survive from a start with parallel spins.", "Band gap (BEEF-vdW): 2.07 eV, indirect, from a point near k = (0.55, 0, 0) to a point near k = (0, 1, 0.14). The least direct gap is 2.26 eV, at the zone-boundary point k = (0, 1, 0). Here k is in the reciprocal axes of the conventional cell."]}, "run_times": {"this_calculation": ["VASP, BEEF-vdW single point (6 atoms, 3×3×3 k-mesh, spin-polarised, light settings): 26 s on 16 vCPUs (Intel Xeon).", "The learned potential PET-OMat, finite-difference Hessian to precondition DFT's relaxation, 3 runs (6 atoms): 8 to 10 s each on 4 vCPUs (AMD EPYC), summing to 28 s.", "VASP, BEEF-vdW relaxation, 3 runs (6 atoms): from 74 s (5×5×5 k-mesh, 3 steps) to 2.5 min (3×3×3 k-mesh, 6 steps) on 16 vCPUs (Intel Xeon), summing to 5.0 min.", "VASP, BEEF-vdW single point with band energies (6 atoms, 72 k-points, bands at 104 k-points): 43 s on 16 vCPUs (AMD EPYC).", "Together these used 99 vCPU-minutes."]}}